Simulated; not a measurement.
{"property": "binding of a point defect to a dislocation", "host": "InP", "host_structure": "zinc-blende", "dislocation": "Lomer edge dislocation", "burgers_vector": "1/2⟨110⟩, 4.18 Å long", "line": "⟨110⟩", "glide_plane": "{001}", "core": "P core", "form": "5/7 ring (rings as seen along the line)", "defect": "Al in place of In", "series": ["Substitutes for In, and its vacancy, at the Lomer edge dislocation (P core) in InP, by defect", "Al in place of In at the dislocations of InP, by dislocation"], "definition": "The defect's energy in the perfect crystal less that at its best place found at the core, each over the same cell without it, so that a positive value means attraction. The defect is defined by the atoms added and removed, and may take any shape. The main value has the Fermi level at the middle of each method's own gap, and on each side the charge that HSE06 makes stable there, among those found. The cores' own bands keep their filling.", "cell": "A periodic cell of 560 atoms, 16.7 Å long along the line, has two straight dislocations of opposite sign. Each lies 21 Å from the nearest other, and the cell was strained to cancel its mean stress, except along the line. The two cores are chemically unlike, and can carry opposite charges, which shifts each one's electrostatic potential. One dislocation takes the defect.", "method": "Plane-wave PAW DFT in our DFT code, at 0 K, with no vibrations or spin–orbit coupling. Every run has a cutoff of 330 eV (the middle of its fade, and below the program's default for many elements) and Gaussian smearing of 0.01 eV. r²SCAN relaxed the structures, at its own lattice. The values in HSE06 and a dielectric-dependent r²SCAN hybrid (10.3% exact exchange, which is 1/ε∞ in r²SCAN) are single points on those. Each supercell's energy follows our DFT code's search for lower electronic states, magnetic ones included. The reference is a perfect supercell of 576 atoms with the same length along the line. Forces are under 0.02 eV/Å, at the k-point (¼, ¼, ¼). Charged cells have Kumagai and Oba's correction, with r²SCAN's static permittivity (a mean of 12.7), and the two cells are aligned by the potential at the atoms farthest from the cores. A charge counts only where our own test finds its carriers bound to the defect, and not spread through the cell or along a core. A carrier that only a hybrid's own relaxation would trap is missed.", "search": "At the core the learned potential PET-MAD made 55 relaxations, from unlike sites and from random leaps. At each charge of the main search another learned potential relaxed 33 starts. DFT relaxed 12 structures: the lowest of those and some sites picked for their strain or bonding, and at other charges its own lowest and some with a bond opened. The perfect crystal was searched likewise, with 3 in DFT.", "known_errors": "This kind of calculation missed its small check against measurements. In Si, r²SCAN binds neutral O 44% and neutral B 90% more strongly than measured, and neutral Au 53% more weakly, though measurements average over sites. A weaker check of sites, mostly against images of nitride alloys, passed with 9 of 10: in eight cases in GaN, AlN and diamond (four from one experiment) r²SCAN puts the solute on the observed side of the core, as its size alone would, and in GaN it picks the dislocation that gathers more Al, but not the one that gathers more Mg. Binding energies in other hosts, and the charge levels, are unchecked. In 15 repeats, a cell with 1.8 times the atoms changed r²SCAN's binding by 0.025 eV (3%) on average, and by up to 0.08 eV (20%) for a charged dopant in GaAs. In 5, a longer line changed it by 0.016 eV (1%) on average. In 29 random cases, two searches from different seeds, one twice as wide and neither with exchanges of atoms, gave main values within 0.05 eV in 25. For a vacancy and an interstitial in SiC they differed by 0.6 and 0.7 eV (19 and 66%). In 6 cases the energy at some charge differed by over 0.1 eV, so the other charges and the levels are less sure. On 67 bindings in 14 semiconductors, r²SCAN in VASP differed by 0.024 eV (2%) on average, and at most by 0.18 eV (43%), for Cu in InP. That leaves out five in which VASP ended in another spin state, and those in which it gave no value. In 58 tests of r²SCAN, PBEsol and RPBE on small cells, these settings gave forces within 0.5% of those at 600 eV with the default cores.", "doubts": ["Some of these results are doubtful; see the notes after them."], "charge": {"at_the_core": 0, "in_the_perfect_crystal": 0}, "binding_energy_eV": {"r²SCAN": 0.48, "HSE06": 0.49, "dielectric-dependent r²SCAN hybrid": 0.49}, "agreement": "All find attraction. They span 0.01 eV, or 2% of their mean size.", "by_charge": {"+2": {"r²SCAN at the core": "leaves holes in a band", "r²SCAN in the perfect crystal": "leaves holes in a band"}, "0": {"r²SCAN at the core": "4 P at 2.33–2.34 Å, 0.0 μB", "r²SCAN in the perfect crystal": "4 P at 2.40 Å, 0.0 μB", "binding_eV": {"r²SCAN": 0.48, "HSE06": 0.49}}, "−2": {"r²SCAN at the core": "leaves electrons in a band", "r²SCAN in the perfect crystal": "leaves electrons in a band"}}, "charge_levels": {"about": "Transitions between the charges that count, in eV above the perfect crystal's valence edge, so with no shallow, hydrogen-like ones. HSE06 has only the charges that r²SCAN makes stable, or nearly so, in or near its gap, at the core or in the crystal. The core's are given only within the window in which the clean core stays neutral, as judged by the clean array's bands and by opening a bond to trap two carriers.", "r²SCAN": {"crystal's_gap": 1.03, "in_the_perfect_crystal": "none found", "window": [0.37, 0.61], "at_the_core": "none found", "binding_eV_with_the_Fermi_level_at_the_window's_ends": [0.48, 0.48]}, "HSE06": {"crystal's_gap": 1.36, "in_the_perfect_crystal": "none found", "window": [0.44, 0.91], "at_the_core": "none found", "binding_eV_with_the_Fermi_level_at_the_window's_ends": [0.49, 0.49]}}, "by_place": {"about": "r²SCAN's binding at each unlike place that it relaxed, with the charge 0 there and in the perfect crystal. ", "columns": ["x from the core's middle (Å)", "y", "the clean site's volume (% over the crystal's)", "nearest atoms", "binding (eV)"], "rows": [[0.0, 4.7, -8.1, "4 P at 2.33–2.34 Å", 0.48], [-1.7, 1.7, -5.1, "4 P at 2.29–2.44 Å", 0.22], [-10.2, 7.1, -0.2, "4 P at 2.37–2.42 Å", 0.01, "between the dislocations"], [0.0, -4.6, 14.6, "4 P at 2.44–2.57 Å", -0.51]]}, "structures_in_r²SCAN": {"about": "Of the main states. Atoms are given in Å from the guest, with z along the line, and at the core y normal to {001}. The crystal's nearest neighbours are 2.56 Å apart. A Löwdin charge depends on its basis, and suits only a comparison of the two places.", "clean_core": {"period_ang": 4.18, "in_8.35_ang_of_line": {"rings_of_3_4_5_or_7_atoms": {"5": 4, "7": 4}, "atoms_without_their_four_usual_neighbours": {"P bonded to 3 In and 1 P": 4}}, "shortest_and_longest_bonds_ang": {"In–P": [2.47, 2.72], "P–P": [2.23, 2.23]}, "least_and_greatest_bond_angle_deg": [92, 129]}, "at_the_core": {"ang_from_the_core's_middle": 4.7, "side": "the extra half-plane's (compressed)", "clean_site's_Voronoi_volume_percent_over_the_crystal's": -8.1, "clean_site's_neighbours": {"P": 4}, "electron's_potential_energy_at_the_clean_site_over_the_far_atoms'_eV": 0.08, "nearest_atoms": "4 P at 2.33–2.34 Å", "ang_off_its_site": 0.04, "host_atoms_that_moved_over_0.3_bonds": 0, "Lowdin_charge_e": 0.42, "moment_added_to_the_cell_muB": 0.0, "atoms": ["Al 0.00 0.00 0.00", "P 1.96 1.25 0.00", "P -1.96 1.25 0.00", "P 0.00 -1.26 1.97", "P 0.00 -1.26 -1.97", "In 3.95 -0.27 0.00", "In -3.95 -0.28 0.00", "In 2.08 2.70 2.06", "In -2.08 2.70 2.06", "In -2.08 2.70 -2.06", "In 2.08 2.70 -2.07", "In 1.76 -3.00 2.06", "In -1.76 -3.00 2.06", "In 1.76 -3.00 -2.07", "In -1.76 -3.00 -2.07", "In 0.00 0.02 4.12", "In 0.00 0.02 -4.13", "P 1.12 -4.42 0.00", "P -1.12 -4.42 0.00", "P 0.00 4.09 2.08", "P 0.00 4.09 -2.09"]}, "in_the_perfect_crystal": {"nearest_atoms": "4 P at 2.40 Å", "ang_off_its_site": 0.0, "host_atoms_that_moved_over_0.3_bonds": 0, "Lowdin_charge_e": 0.41, "moment_added_to_the_cell_muB": 0.0, "relaxation_volume_from_the_cell's_pressure_ang3": -12.1, "atoms": ["Al 0.00 0.00 0.00", "P 0.00 2.40 0.00", "P -2.27 -0.80 0.00", "P 1.13 -0.80 1.97", "P 1.13 -0.80 -1.97", "In 3.58 0.00 2.06", "In -1.19 3.37 2.07", "In 1.19 -3.37 2.06", "In 3.57 0.00 -2.07", "In -3.58 0.00 2.07", "In -1.19 3.37 -2.07", "In 1.19 -3.37 -2.07", "In 2.38 3.37 0.00", "In -3.57 0.00 -2.07", "In -2.38 -3.37 0.00", "In 0.00 0.00 4.14", "In 0.00 0.00 -4.14"]}}, "notes_on_the_results": {"doubts": ["So whatever happens over about 5 Å from a core may owe more to the cell than to a lone dislocation."]}, "run_times": ["r²SCAN relaxation of the host alone in the dipole's cell, with a search for lower electronic states, in our DFT code (560 atoms): 52 s on one H200.", "a search of a defect's sites and shapes, with the learned potential PET-MAD, 2 runs (560 to 576 atoms): 189 to 209 s each on 16 vCPUs (AMD EPYC, Intel Xeon).", "r²SCAN relaxation of the defect in the dipole's cell, with a search for lower electronic states, in our DFT code, 12 runs (560 atoms): 49 to 466 s each on one H100.", "relaxations with a learned potential, and not DFT, 6 runs (560 to 576 atoms): 2 to 7 s each on one shared H100.", "HSE06 single point of the defect in the dipole's cell, with a search for lower electronic states, in our DFT code (560 atoms): 110 s on one H100.", "HSE06 single point of the host alone in the dipole's cell, with a search for lower electronic states, in our DFT code (560 atoms): 99 s on one H200.", "r²SCAN relaxation of carriers that the clean core traps, in the dipole's cell, with a search for lower electronic states, in our DFT code, 2 runs (560 atoms): 76 to 107 s each on one H200.", "dielectric-dependent r²SCAN hybrid single point of the defect in the dipole's cell, with a search for lower electronic states, in our DFT code (560 atoms): 145 s on one H100.", "dielectric-dependent r²SCAN hybrid single point of the host alone in the dipole's cell, with a search for lower electronic states, in our DFT code (560 atoms): 132 s on one H200.", "r²SCAN relaxation of the host alone in the perfect supercell, with a search for lower electronic states, in our DFT code (576 atoms): 46 s on one H100.", "r²SCAN relaxation of the defect in the perfect supercell, with a search for lower electronic states, in our DFT code, 3 runs (576 atoms): 49 to 65 s each on one H100.", "HSE06 single point of the defect in the perfect supercell, with a search for lower electronic states, in our DFT code (576 atoms): 124 s on one H100.", "HSE06 single point of the host alone in the perfect supercell, with a search for lower electronic states, in our DFT code (576 atoms): 111 s on one H200.", "dielectric-dependent r²SCAN hybrid single point of the defect in the perfect supercell, with a search for lower electronic states, in our DFT code (576 atoms): 165 s on one H100.", "dielectric-dependent r²SCAN hybrid single point of the host alone in the perfect supercell, with a search for lower electronic states, in our DFT code (576 atoms): 148 s on one H200."]}